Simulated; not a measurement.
{"formula": "NbI5", "space_group": "P-1", "property": "relaxed structure and ground state", "method": {"name": "MS2", "program": "VASP 6.6.1", "in_general": "The crystal is relaxed with density functional theory in VASP, a plane-wave PAW code, using MS2, a meta-GGA functional, with spin. DFT starts from a learned potential's guess (PET-MAD or PET-OMat) where that lies near the starting structure, and from the starting structure too where the guess goes far. A few collinear magnetic orders are tried wherever a moment survives, and the relaxation keeps the starting symmetry unless such an order lowers it. All this is at 0 K, for perfectly ordered crystals, without zero-point energy, spin–orbit coupling, a Hubbard U or long-range dispersion forces. VASP gives the energies, forces and stresses, and our own optimiser moves the atoms and the cell, with the stress corrected for the finite cutoff. In our tests, runs on one structure settled in states up to 0.17 eV per atom apart, and volumes were up to 8% too small.", "caveats": ["Spin–orbit coupling, which is left out, may narrow this gap. In our tests on 207 iodides, pooled over methods from PBE and r²SCAN to hybrids and G₀W₀, it took 0.2 eV off the gap in the median, and up to 0.5."]}, "values": {"volume_Å3_per_atom": 41.97, "density_g_per_cm3": 4.8, "formation_energy_eV_per_atom": -0.412, "band_gap_eV": 1.04, "least_direct_gap_eV": 1.15, "magnetic_order": "none"}, "structure": {"cell": {"a": 7.302, "b": 7.863, "c": 10.558, "alpha": 109.54, "beta": 91.32, "gamma": 115.88}, "sites": [["Nb", "2i", 0.1042, 0.2209, 0.2231], ["I", "2i", 0.0779, 0.82, 0.567], ["I", "2i", 0.1223, 0.6189, 0.8489], ["I", "2i", 0.2309, 0.1781, 0.9572], ["I", "2i", 0.3071, 0.012, 0.2521], ["I", "2i", 0.4463, 0.5783, 0.3283]], "relaxed_in": "MS2", "starting_structure": "a measured one from the Crystallography Open Database", "before_relaxation": {"space_group": "P-1", "cell": {"a": 6.977, "b": 7.591, "c": 10.322, "alpha": 109.07, "beta": 90.93, "gamma": 116.17}, "sites": [["Nb", "2i", 0.1066, 0.2243, 0.2242], ["I", "2i", 0.0781, 0.8134, 0.5585], ["I", "2i", 0.1271, 0.6116, 0.8508], ["I", "2i", 0.2483, 0.1893, 0.9545], ["I", "2i", 0.3154, 0.0051, 0.2512], ["I", "2i", 0.4618, 0.5921, 0.3364]]}}, "measured": ["Measured at an unlisted temperature: a = 6.977 Å, b = 7.591 Å, c = 10.322 Å, α = 109.07°, β = 90.93° and γ = 116.17° (Zeitschrift für Naturforschung B 35, 12, 1980; COD 7221145). The relaxed volume is 10.6% larger. In the measured cell, the relaxed fractional coordinates put every atom within 0.13 Å of its measured place."], "notes_on_the_results": {"notes": ["Relaxed NbI₅: space group P-1, 12 atoms in the primitive cell, 41.97 Å³ per atom, 4.80 g/cm³", "Neighbours: Nb has 6 I at 2.65 to 2.93 Å [NbI₆ octahedron, uneven bonds, angles 78 to 105°]. I1 has 1 Nb at 2.65 Å. I2 has 1 Nb at 2.70 Å. I3 has 2 Nb at 2.92 and 2.93 Å (102° apart). I4 has 1 Nb at 2.73 Å. I5 has 1 Nb at 2.65 Å.", "The strongest bonds, judged by their lengths, form separate Nb₂I₁₀ groups, and the shortest contact between those is I–I at 4.09 Å.", "Formation energy: −0.412 eV per atom, from bcc Nb (space group Im-3m) and solid I₂ (space group Cmce).", "Magnetism: no moments survive from a start with parallel spins.", "Band gap (MS2): 1.04 eV, indirect, from a point near k = (0.15, −0.14, 0.05) to a point near k = (0.38, 0.13, −0.38). The least direct gap is 1.15 eV, at a point near k = (0.38, 0.06, −0.33). Spin–orbit coupling, which is left out, may narrow this gap. In our tests on 207 iodides, pooled over methods from PBE and r²SCAN to hybrids and G₀W₀, it took 0.2 eV off the gap in the median, and up to 0.5. Here k is in the reciprocal axes of the conventional cell."]}, "run_times": {"this_calculation": ["VASP, MS2 single point (12 atoms, 12 k-points, spin-polarised, light settings): 8.6 min on 4 vCPUs (AMD EPYC).", "The learned potential PET-OMat, finite-difference Hessian to precondition DFT's relaxation, 2 runs (12 atoms): 12 to 13 s each on 4 vCPUs (AMD EPYC).", "VASP, MS2 relaxation, 2 runs (12 atoms): 4.7 min (12 k-points, 5 steps) and 6.3 min (48 k-points, 3 steps) on 16 vCPUs (AMD EPYC).", "VASP, MS2 single point with band energies (12 atoms, 24 k-points, bands at 200 k-points): 13 min on 16 vCPUs (Intel Xeon).", "Together these used 7.1 vCPU-hours."]}}